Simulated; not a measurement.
{"formula": "NaVSi2O6", "space_group": "C2/c", "property": "relaxed structure and ground state", "method": {"name": "PBEsol", "program": "dft", "in_general": "The crystal is relaxed with density functional theory in a plane-wave PAW code, using PBEsol, a GGA functional, with spin. DFT starts from a learned potential's guess (PET-MAD or PET-OMat) where that lies near the starting structure, and from the starting structure too where the guess goes far. A few collinear magnetic orders are tried wherever a moment survives, and the relaxation keeps the starting symmetry unless such an order lowers it. All this is at 0 K, for perfectly ordered crystals, without zero-point energy, spin–orbit coupling, a Hubbard U or long-range dispersion forces.", "caveats": ["The ground state's runs didn't search the filling of the open d or f shell, so a state of lower energy, perhaps with a gap, may have been missed."]}, "caution": "Some of these results are doubtful; see the notes after them.", "structure": {"cell": {"a": 9.72, "b": 8.713, "c": 5.253, "beta": 107.05}, "sites": [["Na", "4e", 0, 0.1979, 0.25], ["V", "4e", 0, 0.5895, 0.25], ["Si", "8f", 0.2077, 0.0932, 0.7672], ["O", "8f", 0.1159, 0.4174, 0.1392], ["O", "8f", 0.1384, 0.2607, 0.6958], ["O", "8f", 0.1464, 0.0101, 0.9931]], "relaxed_in": "PBEsol", "starting_structure": "a measured one from the Crystallography Open Database", "before_relaxation": {"space_group": "C2/c", "cell": {"a": 9.634, "b": 8.741, "c": 5.296, "beta": 106.9}, "sites": [["Na", "4e", 0, 0.1986, 0.25], ["V", "4e", 0, 0.5949, 0.25], ["Si", "8f", 0.2082, 0.0906, 0.7608], ["O", "8f", 0.1153, 0.4205, 0.144], ["O", "8f", 0.139, 0.2569, 0.6946], ["O", "8f", 0.1476, 0.0092, 0.9868]]}}, "values": {"volume_Å3_per_atom": 10.63, "density_g_per_cm3": 3.53, "formation_energy_eV_per_atom": -2.584, "band_gap_eV": 0.0, "magnetic_order": "ferromagnetic", "net_spin_moment_μB_per_formula_unit": 2.0, "largest_atomic_spin_moment_μB": 1.46}, "measured": ["Measured at 296 K: a = 9.634 Å, b = 8.741 Å, c = 5.296 Å and β = 106.90° (Ohashi et al., Acta Crystallographica C, 1994; COD 2010143). The relaxed volume is 0.3% smaller. In the measured cell, the relaxed fractional coordinates put every atom within 0.05 Å of its measured place."], "notes_on_the_results": {"notes": ["Relaxed NaVSi₂O₆: space group C2/c, 20 atoms in the primitive cell, 10.63 Å³ per atom, 3.53 g/cm³", "Neighbours: Na has 8 O (6 at 2.38 to 2.42 and 2 at 2.77 Å). V has 6 O (2 at 1.95, 2 at 2.03 and 2 at 2.06 Å) [VO₆ octahedron, angles 83 to 96°]. Si has 4 O (1 at 1.60, 2 at 1.64 and 1 at 1.65 Å) [SiO₄ tetrahedron, angles 106 to 117°]. O1 has 1 Si at 1.64 Å, 2 V at 2.03 and 2.06 Å and 1 Na at 2.38 Å. O2 has 1 Si at 1.60 Å, 1 V at 1.95 Å (Si–O–V 146°) and 1 Na at 2.40 Å. O3 has 2 Si at 1.64 and 1.65 Å (139° apart) and 2 Na at 2.42 and 2.77 Å. The shortest Na–Si distance is 3.01 Å, V–V 3.05 Å, Si–Si 3.09 Å, V–Si 3.21 Å and Na–V 3.21 Å.", "Formation energy: −2.584 eV per atom, from bcc Na (space group Im-3m), bcc V (space group Im-3m), Si (space group Fd-3m) and O₂ molecules.", "Magnetism: undecided, since the lowest states are too close to rank with confidence. One has opposed spins and no net moment, and the results here are for another, which is ferromagnetic, with a net moment of 2.00 μB per formula unit (μ₀M = 0.219 T). The moments within atomic spheres, whose radii are about 0.4 of each atom's shortest bond and so grow with it, are V 1.46 μB.", "No state is clearly lower than this one, of those found from 12 collinear starts. On the structure relaxed from parallel spins, rougher runs with fewer k-points give the states these energies in meV per V, by the share of V–V pairs that are opposed: parallel, 0; none at 3.05 Å and half at 5.55 Å, +4.4; none at 3.05 Å and all at 5.55 Å, +7.2; 1/4 at 3.05 Å and 1/4 at 5.55 Å, +15.6; all at 3.05 Å and none at 5.55 Å, +75. With each relaxed and with the full k-points, the best other state (half at 3.05 Å and none at 5.55 Å) lies 0.2 meV per V lower. That is within these runs' error, and here parallel spins are shown. The list leaves out further states, from +23 up.", "Band gap (PBEsol): none, so it is a metal. The density of states at the Fermi level, averaged over about 0.1 eV, is 0.44 per eV per atom. Its spin polarisation is 100%, in favour of the majority spin. It is a half-metal: the minority spin has a gap of 4.16 eV, with the Fermi level 3.00 eV above the gap's lower edge."]}, "run_times": {"this_calculation": ["PBEsol single point, 7 runs (20 atoms): from 6 s (45 k-points, spin-polarised) to 16 s (90 k-points, spin-polarised, light settings) on 4 vCPUs (AMD EPYC), summing to 63 s.", "PBEsol single point, 14 runs (spin-polarised): from 8 s (40 atoms, 54 k-points, light settings) to 54 s (40 atoms, 240 k-points) on 16 vCPUs, summing to 5.2 min.", "PBEsol relaxation, 6 runs (spin-polarised): from 24 s (20 atoms, 175 k-points, 8 steps) to 45 s (40 atoms, 108 k-points, 7 steps) on 16 vCPUs, summing to 3.4 min.", "PBEsol single point with band energies, 3 runs (20 atoms, 480 k-points, spin-polarised): from 15 s (bands at 17 k-points) to 31 s (bands at 15 k-points) on 16 vCPUs (AMD EPYC), summing to 75 s.", "Together these used 2.7 vCPU-hours."]}}